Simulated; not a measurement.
{"formula": "GeS2", "space_group": "Fdd2", "property": "lattice thermal conductivity", "of": {"temperature_K": 300}, "method": {"name": "the phonons' Boltzmann equation with three-phonon, four-phonon and isotope scattering, and wave-like tunnelling between branches, on forces from r²SCAN+rVV10", "program": "The DFT code, phono3py 4.13 and FourPhonon 1.3, with our own scripts for the force constants", "known_error": "In our test of r²SCAN near 300 K on 44 crystals that are bonded in three dimensions, it lay typically 13% above single crystals' measured values and 50% above polycrystals', and one in ten was off by a factor of 2."}, "notes": ["The conductivity is a mean over directions, for the perfect lattice as it is at 0 K, whether or not that survives to this temperature.", "The force constants were fitted to the forces in 78 randomly displaced supercells, with Born charges found by perturbation theory with r²SCAN.", "The strongest bonds set the cubic forces' share, which says little of a loosely held atom.", "The carriers' medians are weighted by the heat that each mode carries, and that of the free path needn't be the product of the other two. These medians follow whichever modes still carry the heat, so more scattering can raise them.", "The carriers' speed along a direction is only its part that way, and the figures that name no direction are of the mean.", "Branches are counted from the lowest at each wavevector.", "The phonons' mesh has 420 wavevectors, and a listed mode's share of the heat is that of all its equivalent wavevectors together. The modes nearest Γ also stand for the longer waves that the mesh misses, so their shares, and those of the lowest frequencies, depend on the mesh. The four-phonon rates are sampled at random, so the lifetime and share of a mode that is scattered mostly that way can be far off.", "Tunnelling between branches is in the conductivity, and is left out of the shares of the heat and of the medians.", "An element's sites are numbered in the order in which the structure lists them.", "Wavevectors q are in the reciprocal axes of the conventional cell.", "The remaining notes are on the crystal's structure and ground state.", "The gap in r²SCAN+rVV10 is typically 20 to 30% too narrow, by our tests."], "structure": {"cell": {"a": 11.762, "b": 22.524, "c": 6.885}, "sites": [["Ge", "8a", 0, 0, 0], ["Ge", "16b", 0.1243, 0.1124, 0.2664], ["S", "16b", 0.0497, 0.4258, 0.3032], ["S", "16b", 0.0595, 0.3716, 0.8175], ["S", "16b", 0.0908, 0.2712, 0.4115]], "relaxed_in": "r²SCAN+rVV10", "starting_structure": "a calculated one from the Materials Project"}, "values": {"conductivity_W_per_m_K": 1.0, "conductivity_by_axis_W_per_m_K": {"a": 1.4, "b": 1.0, "c": 0.56}, "isotopically_pure_conductivity_W_per_m_K": 1.0, "conductivity_in_100_nm_grains_W_per_m_K": 0.83, "conductivity_by_axis_within_one_100_nm_grain_W_per_m_K": {"a": 1.2, "b": 0.87, "c": 0.46}, "frequency_below_which_heat_is_carried_in_100_nm_grains_cm-1": {"50%": 45, "90%": 202}, "percent_of_heat_by_the_lowest_three_branches_in_100_nm_grains": 50, "lattice_thermal_diffusivity_mm2_per_s": 0.71, "isochoric_heat_capacity_MJ_per_m3_K": 1.43, "heat_carriers": {"median_free_path_nm": 9.7, "median_speed_km_per_s": 1.6, "median_lifetime_ps": 6.2, "percent_of_heat_capacity_that_carries_half_the_heat": 1.1}, "heat_carriers_along_the_best_direction": {"median_speed_km_per_s": 1.5, "median_lifetime_ps": 7.3, "percent_of_heat_capacity_that_carries_half_the_heat": 0.57}, "heat_carriers_along_the_worst_direction": {"median_speed_km_per_s": 1.3, "median_lifetime_ps": 8.3, "percent_of_heat_capacity_that_carries_half_the_heat": 0.28}, "frequency_below_which_heat_is_carried_cm-1": {"50%": 31, "90%": 189}, "percent_of_heat_by_frequency_cm-1": {"0 to 25": 37, "25 to 50": 25, "50 to 75": 8, "75 to 100": 6, "100 to 125": 3, "125 to 150": 4, "150 to 175": 3, "175 to 200": 4, "200 to 225": 5, "over 225": 4}, "percent_of_heat_by_branch": {"1": 20, "2": 24, "3": 15, "4": 2, "5": 2, "6": 2, "7 to 54": 35}, "modes_that_carry_the_most_heat": [{"branch": 2, "at": "q = (1/5, 0, 0)", "equivalent_wavevectors": 2, "frequency_cm-1": 14, "speed_km_per_s": 2.5, "lifetime_ps": 99, "percent_of_heat": 5.3}, {"branch": 3, "at": "q = (0, 1/3, 0)", "equivalent_wavevectors": 2, "frequency_cm-1": 24, "speed_km_per_s": 4.7, "lifetime_ps": 23, "percent_of_heat": 3.6}, {"branch": 2, "at": "q = (1/5, 1/3, 0)", "equivalent_wavevectors": 4, "frequency_cm-1": 21, "speed_km_per_s": 2.5, "lifetime_ps": 27, "percent_of_heat": 2.5}, {"branch": 3, "at": "q = (0, 1/3, 1/7)", "equivalent_wavevectors": 4, "frequency_cm-1": 26, "speed_km_per_s": 3.6, "lifetime_ps": 10, "percent_of_heat": 2.3}, {"branch": 2, "at": "q = (0, 1/3, 0)", "equivalent_wavevectors": 2, "frequency_cm-1": 11, "speed_km_per_s": 2.0, "lifetime_ps": 74, "percent_of_heat": 2.2}, {"branch": 2, "at": "q = (1/5, 0, 1/7)", "equivalent_wavevectors": 4, "frequency_cm-1": 17, "speed_km_per_s": 2.1, "lifetime_ps": 27, "percent_of_heat": 2.1}, {"branch": 1, "at": "q = (0, 1/3, 1/7)", "equivalent_wavevectors": 4, "frequency_cm-1": 18, "speed_km_per_s": 2.1, "lifetime_ps": 26, "percent_of_heat": 2.0}, {"branch": 3, "at": "q = (1/5, 0, 0)", "equivalent_wavevectors": 2, "frequency_cm-1": 23, "speed_km_per_s": 3.7, "lifetime_ps": 15, "percent_of_heat": 1.8}], "heat_capacity_weighted_anharmonic_linewidth_percent_of_frequency": 2.1, "cubic_forces_at_classical_thermal_displacements_percent_of_harmonic": 16, "four_phonon_percent_of_heat_carrying_phonons_scattering": 34, "tunnelling_percent_of_conductivity": 19}, "ground_state": {"method": "r²SCAN+rVV10", "program": "dft", "energy_above_hull_meV_per_atom": 6, "magnetic_order": "none"}, "notes_on_the_results": {"notes": ["The conductivity would be 56% higher without four-phonon scattering, and 4% higher in the relaxation-time approximation.", "Our own correction for the longest sound waves, which phono3py's mesh samples poorly, gives 11% of the conductivity.", "The grains' walls are taken to scatter every phonon. The conductivity in grains includes 0.19 W/(m K) of tunnelling, which was calculated again with the walls' scattering added to the modes' widths. The values by axis within one grain include tunnelling.", "Tunnelling isn't calculated again for the mean values without four-phonon scattering and with one isotope of each element, but is held at 0.19 W/(m K).", "By the fitted force constants, the lowest optical mode at Γ is 38 cm⁻¹, with 65% of its kinetic energy on S (33% on S3 and 20% on S1) and 35% on Ge (34% on Ge2); and the lowest mode of the waves that double the cell, at the zone-boundary point q = (0, 1, 0), is 15 cm⁻¹, with 52% of its kinetic energy on S (20% on S3 and 17% on S1) and 48% on Ge (30% on Ge2 and 17% on Ge1). Under 40 cm⁻¹ the fit can be off by tens of cm⁻¹, and can hide a weak instability. A mode can be low because its atoms are heavy, so these shares needn't show which atom is held most loosely.", "A separate calculation of its harmonic spectrum, by frozen waves, found no imaginary mode at its own wavevectors.", "The remaining notes are on the crystal's structure and ground state.", "The crystal's relaxation began in space group Pc with 36 atoms in the primitive cell, and ended within 0.03 Å of the higher symmetry of space group Fdd2.", "The crystal lies 6 meV per atom above another structure of this formula, a measured one (COD 1528803) in space group I-42d."]}, "run_times": {"this_property": ["Drawing of randomly displaced supercells: 2 s on 4 vCPUs (AMD EPYC).", "r²SCAN+rVV10 single point, 82 runs: from 5 s (54 atoms, 6 k-points) to 46 s (90 atoms, 6 k-points) on 16 vCPUs, summing to 31 min.", "r²SCAN DFPT permittivity and Born charges with their ground state (18 atoms, 32 k-points, further k-points of its own for the field's response): 21 s on 16 vCPUs (AMD EPYC).", "phono3py and FourPhonon, phonon Boltzmann transport with three-phonon scattering and randomly sampled four-phonon processes, after a fit of force constants to given forces (18 atoms, 420 three-phonon q-points): 5.5 min on 16 vCPUs (AMD EPYC).", "Together these used 9.8 vCPU-hours."]}}